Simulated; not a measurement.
{"film": "amorphous In–Ga–Zn oxide (In:Ga:Zn = 2:3:1)", "defect": "an oxygen vacancy", "method": "Plane-wave PAW DFT in VASP 6.6.1, with the potentials In_d, Ga_d_GW, Zn, O and H, at 450 eV, in a periodic amorphous cell of about 72 metal atoms, made self-consistent at the one k-point (¼, ¼, ¼). Each run begins with a rough one in PBEsol, which in a charged cell gives a BRMIX warning, as it starts from neutral atoms. Every run is a single point at a structure that r²SCAN relaxed in our DFT code, in a cell that a learned potential had quenched. A defect's structure is a minimum from a search about one site. It needn't be the lowest there, nor its charge the stable one. The cell has one defect for about 100 O, and a uniform background cancels any charge. Its O are matched to the perfect film's by the least movement, which also names any vacant site, and a distance from the defect is from the nearest of that site and its H. r²SCAN and LAK are meta-GGAs, and HSE06 is a screened hybrid. A shift is a core electron's binding energy, as XPS sees it, less its element's mean in the perfect cell. An initial-state shift has no hole, and is that of the depth of r²SCAN's 1s level, for the metals too. A shift with the hole comes from the cost in total energy of taking an electron from one atom's O 1s, In 3d, Ga 2p or Zn 2p shell and out of the cell, while the valence electrons relax, without spin, and the atoms and the other core electrons are held. That cost less the 1s level's depth is set against its mean over eight O, or two atoms of that metal, drawn at random from the perfect cell, and the difference is added to the initial-state shift. A defect's cell is aligned with the perfect one on the levels of the half of the atoms that lie furthest from the defect. The atoms described are any hydroxyl's O, the nearest metal to any H on metal and, where electrons are trapped, the nearby metal or pair of metals whose spheres gain most s electrons in r²SCAN. Beside an H, those must also match the metals that hold the electrons in our DFT code. If that leaves no O or no metal, the most changed one is added, which is that within 4 Å whose 1s level the defect moves most, up or down. In, Ga and Zn count as bonded to O within 2.65, 2.35 and 2.5 Å, and to H within 2.45, 2.2 and 2.25, and H to O within 1.3.", "film's_making": "The film is modelled by 8 cubic, periodic and stoichiometric cells of 174 atoms, with no surface and no hydrogen of their own. A learned potential cooled each from a melt, at 10 K/ps from 1,900 to 700 K, at no pressure. r²SCAN relaxed the cells to zero pressure, though a cube keeps a shear stress of about 1 GPa, and aged them: it put a vacancy (neutral, and +2) or a proton at each O, or a hydride beside each metal atom, relaxed, undid that and relaxed again, and kept any form that was over 0.04 eV lower with no O–O or metal–metal bond. A wider search can still find lower ones. A sputtered or ALD film isn't made so, and its structure may differ.", "known_errors": "An initial-state shift can have the wrong sign beside a defect: in our first 450 or so defects, r²SCAN's hole added 0.4 to 1.0 eV at a hydroxyl, and took 0.3 to 1.0 eV from a metal with trapped electrons, 0.2 ± 0.1 from a hydride's metal and 0.1 ± 0.2 from an O beside a vacancy. Beside a charged defect that was alone, with no free carriers, the shifts would be roughly 0.2 eV higher for each positive charge and lower for each negative one, which can be 100% of them, and that isn't added. The few drawn atoms leave the zero of the shifts with a hole unsure by about 0.04 eV, or 8% of a shift of 0.5 eV. In five defects' cells, a cutoff of 600 eV or four k-points moved r²SCAN's shifts by at most 0.01 eV, or 2% of their mean size. Between gases, such shifts were within about 5% of those of PySCF with all electrons, though each metal had only two or three gases. No larger cell was tried, and no second code has repeated a film.", "lab_check": "Against hydroxyls' measured O 1s shifts in eight crystalline hydroxides and oxyhydroxides, r²SCAN's were 14% (0.16 eV) off on average, mostly too small, which passes our bar of 25%. LAK's and HSE06's were 12% off. In amorphous InGaZnO₄, ZnGa₂O₄ and ZnAl₂O₄, seven separations of O 1s from a metal's line, less the same in that metal's own oxide, were 92% (0.23 eV) off in r²SCAN, which misses that bar, though the sources themselves scatter by 0.1 to 0.3 eV. The shifts of metal–metal bonds in GaSe and InSe had the right sign and were 33% too small, but are too few for a test. No shift at a vacancy or a hydride was checked.", "series": "XPS shifts: oxygen vacancies in amorphous In–Ga–Zn oxide (In:Ga:Zn = 2:3:1)", "cell": {"name": "cell 6, site 103", "atoms_with_no_defect": "In24 Ga36 Zn12 O102", "side_Å": 13.13, "film's_density_g/cm³": 5.81}, "charge": "0", "metals_about_the_vacant_site_in_the_perfect_film": "InGa2", "atoms_within_4_Å_of_the_defect_or_described_below,_by_their_numbers_in_this_cell,_xyz_in_Å": "the vacant site: 0.00 0.00 0.00; Ga 24: 0.10 1.42 0.81; In 1: -0.77 0.42 -1.51; Ga 49: 0.18 -2.18 -0.05; O 94: 0.04 -1.59 -1.82; O 105: -1.08 0.91 2.28; O 85: 1.95 -1.99 0.43; O 81: -1.06 -2.21 1.46; O 158: 1.62 1.43 1.91; Zn 66: -2.14 -0.68 1.89; In 8: 2.77 -0.30 1.44; O 138: 0.12 3.21 0.23; O 98: -2.22 2.02 -1.21; O 118: -3.32 0.02 0.50; O 126: -2.48 -0.59 -2.32; O 141: 1.40 -0.96 3.01; O 80: -0.10 1.59 -3.18; Zn 65: 0.58 0.76 3.66; O 101: 2.36 -0.12 -2.99; Ga 30: -3.61 -1.02 -1.00; O 152: -0.60 -3.81 -0.48", "about_this_form": ["The perfect film here is a lower form of the cell, to which the search for this defect led, though the drawn atoms are the first form's."], "atoms": [{"line": "O 1s of atom 81", "is": "the most changed O within 4 Å", "neighbours_(and_how_many_O_each_metal_has)": "Zn at 1.92 Å (4 O), Ga at 1.95 Å (4 O), In at 2.19 Å (5 O), In at 2.46 Å (6 O)", "from_the_defect_Å": 2.85, "in_the_perfect_film": "Zn at 1.90 Å (4 O), Ga at 2.06 Å (5 O), In at 2.15 Å (6 O), In at 2.33 Å (6 O)", "moved_from_there_Å": 0.17, "initial-state_shift_in_r²SCAN_eV": 0.76, "of_which_the_change_from_the_perfect_film_eV": 0.38, "shift_with_the_hole_eV": {"r²SCAN": 0.48, "LAK": 0.48, "HSE06": 0.48}}, {"line": "In 3d of atom 1", "is": "a metal with a share of the trapped electrons", "neighbours": "O at 2.14, 2.15, 2.18 and 2.19 Å; nearest metal Ga at 2.68 Å", "from_the_defect_Å": 1.75, "in_the_perfect_film": "O at 2.07, 2.08, 2.09, 2.14 and 2.18 Å; nearest metal Ga at 3.09 Å", "moved_from_there_Å": 0.39, "s_electrons_gained_in_r²SCAN": 0.09, "initial-state_shift_in_r²SCAN_eV": 0.18, "of_which_the_change_from_the_perfect_film_eV": 0.03, "shift_with_the_hole_eV": {"r²SCAN": -0.22, "LAK": -0.24, "HSE06": -0.26}}, {"line": "Ga 2p of atom 24", "is": "a metal with a share of the trapped electrons", "neighbours": "O at 1.87, 1.88 and 1.95 Å; nearest metal In at 2.68 Å", "from_the_defect_Å": 1.64, "in_the_perfect_film": "O at 1.82, 1.86, 1.86 and 1.89 Å; nearest metal Zn at 2.83 Å", "moved_from_there_Å": 0.29, "s_electrons_gained_in_r²SCAN": 0.09, "initial-state_shift_in_r²SCAN_eV": 0.17, "of_which_the_change_from_the_perfect_film_eV": 0.04, "shift_with_the_hole_eV": {"r²SCAN": -0.39, "LAK": -0.42, "HSE06": -0.42}}], "other_atoms_within_4_Å": {"columns": "the atom (and its neighbours), its distance from the defect in Å, its initial-state shift in r²SCAN, and the change in that from the perfect film, in eV", "rows": ["Ga 49 (4 O, was 5 O) 2.19 0.58 0.18", "O 94 (In2Ga, was In2Ga2) 2.41 0.03 -0.05", "O 105 (Ga2Zn2) 2.68 0.16 -0.15", "O 85 (In2Ga) 2.82 0.49 0.25", "O 158 (In2GaZn) 2.88 -0.14 0.02", "Zn 66 (4 O) 2.94 0.42 0.12", "In 8 (5 O) 3.14 0.38 0.10", "O 138 (InGa2) 3.22 -0.05 -0.15", "O 98 (In2Ga) 3.24 -0.29 -0.30", "O 118 (In2GaZn) 3.36 0.39 -0.04", "O 126 (In2Ga) 3.45 -0.01 -0.16", "O 141 (In3Zn) 3.46 -0.39 0.17", "O 80 (InGa2) 3.55 0.34 -0.28", "Zn 65 (5 O) 3.78 -0.28 -0.04", "O 101 (InGa2) 3.81 -0.30 -0.15", "Ga 30 (4 O) 3.88 0.22 0.01", "O 152 (InGa3) 3.88 0.29 0.32"]}, "initial-state_shifts_in_r²SCAN_of_the_cell's_101_O": {"mean_change_from_the_perfect_film_of_the_13_within_4_Å_eV": -0.01, "greatest_eV": {"here": 1.03, "at_the_same_sites_in_the_perfect_film": 1.03}, "number_over_+0.8_eV": {"here": 1, "at_the_same_sites_in_the_perfect_film": 1}}, "mean_seconds_for_one_hole_on_16_vCPUs,_with_the_last_two_starting_from_r²SCAN's_orbitals": {"the start in PBEsol": 265, "r²SCAN": 470, "LAK": 541, "HSE06": 3116}, "run_times": ["r²SCAN ground state, with core levels and field gradients, in VASP, 2 runs (173 to 174 atoms): 512 to 803 s each on 16 vCPUs (AMD EPYC, Intel Xeon).", "single points with a core hole in r²SCAN, then LAK, then HSE06, in VASP, 3 runs (173 atoms): 3,344 to 5,065 s each on 16 vCPUs (Intel Xeon).", "LAK ground state, with core levels and field gradients, in VASP (173 atoms): 962 s on 16 vCPUs (AMD EPYC).", "HSE06 ground state, with core levels and field gradients, in VASP (173 atoms): 3,805 s on 16 vCPUs (AMD EPYC)."]}